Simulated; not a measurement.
{"formula": "Mn3Cr3O8", "space_group": "C2/m", "property": "lattice thermal conductivity", "of": {"temperature_K": 300}, "method": {"name": "the phonons' Boltzmann equation with three-phonon, four-phonon and isotope scattering but none by spins, and wave-like tunnelling between branches, on forces from r²SCAN+U", "program": "The DFT code, phono3py 4.13 and FourPhonon 1.3, with our own scripts for the force constants", "known_error": "In our test of r²SCAN near 300 K on 44 crystals that are bonded in three dimensions, it lay typically 13% above single crystals' measured values and 50% above polycrystals', and one in ten was off by a factor of 2. None of those was a metal or a magnet, or held hydrogen."}, "notes": ["The conductivity is a mean over directions, for the perfect lattice as it is at 0 K, whether or not that survives to this temperature.", "The force constants were fitted to the forces in 50 randomly displaced supercells, with Born charges found by perturbation theory with PBEsol+U, on the crystal as relaxed in that, with a U of 2.8 eV on Cr and 3.9 eV on Mn.", "The strongest bonds set the cubic forces' share, which says little of a loosely held atom.", "The carriers' medians are weighted by the heat that each mode carries, and that of the free path needn't be the product of the other two. These medians follow whichever modes still carry the heat, so more scattering can raise them.", "Branches are counted from the lowest at each wavevector.", "The phonons' mesh has 490 wavevectors, and a listed mode's share of the heat is that of all its equivalent wavevectors together. The modes nearest Γ also stand for the longer waves that the mesh misses, so their shares, and those of the lowest frequencies, depend on the mesh.", "Tunnelling between branches is in the conductivity, and is left out of the shares of the heat and of the medians.", "The grains' walls are taken to scatter every phonon. The values by axis within one grain include tunnelling.", "The crystal is taken as perfectly ordered, and any mixing of its elements on one kind of site, as in a solid solution, would usually lower the conductivity, and greatly if their masses differ widely.", "An element's sites are numbered in the order in which the structure lists them.", "The heat capacity and the diffusivity too are the vibrations' alone.", "Wavevectors q are in the reciprocal axes of the conventional cell.", "The remaining notes are on the crystal's structure and ground state.", "In our tests on oxides, the gap in r²SCAN with a U missed measured ones by 0.5 eV on average, and was about as often too wide as too narrow.", "r²SCAN+U can choose the wrong magnetic order, or give one to a crystal that really has none."], "caution": "The crystal's structure or ground state is in some doubt; see the notes after the results.", "values": {"conductivity_W_per_m_K": 23, "conductivity_by_axis_W_per_m_K": {"a": 22, "b": 22, "c": 24}, "principal_conductivities_W_per_m_K": [22, 22, 24], "isotopically_pure_conductivity_W_per_m_K": 23, "conductivity_in_100_nm_grains_W_per_m_K": 11, "conductivity_by_axis_within_one_100_nm_grain_W_per_m_K": {"a": 11, "b": 11, "c": 11}, "frequency_below_which_heat_is_carried_in_100_nm_grains_cm-1": {"50%": 108, "90%": 263}, "percent_of_heat_by_the_lowest_three_branches_in_100_nm_grains": 67, "lattice_thermal_diffusivity_mm2_per_s": 7.9, "isochoric_heat_capacity_MJ_per_m3_K": 2.85, "heat_carriers": {"median_free_path_nm": 100, "median_speed_km_per_s": 3.7, "median_lifetime_ps": 24, "percent_of_heat_capacity_that_carries_half_the_heat": 0.91}, "frequency_below_which_heat_is_carried_cm-1": {"50%": 80, "90%": 224}, "percent_of_heat_by_frequency_cm-1": {"0 to 50": 20, "50 to 100": 45, "100 to 150": 18, "150 to 200": 3, "200 to 250": 7, "250 to 300": 3, "over 300": 3}, "percent_of_heat_by_branch": {"1": 22, "2": 36, "3": 24, "4": 1, "5": 1, "6": 1, "7 to 42": 14}, "modes_that_carry_the_most_heat": [{"branch": 3, "at": "q = (3/35, 0, −1/7)", "equivalent_wavevectors": 2, "frequency_cm-1": 62, "speed_km_per_s": 7.3, "lifetime_ps": 67, "percent_of_heat": 3.3}, {"branch": 3, "at": "q = (0, 1/7, 0)", "equivalent_wavevectors": 2, "frequency_cm-1": 59, "speed_km_per_s": 7.1, "lifetime_ps": 61, "percent_of_heat": 2.9}, {"branch": 2, "at": "q = (1/5, 0, 0)", "equivalent_wavevectors": 2, "frequency_cm-1": 30, "speed_km_per_s": 3.9, "lifetime_ps": 210, "percent_of_heat": 2.8}, {"branch": 2, "at": "q = (3/35, 1/7, −1/7)", "equivalent_wavevectors": 4, "frequency_cm-1": 46, "speed_km_per_s": 3.9, "lifetime_ps": 110, "percent_of_heat": 2.6}, {"branch": 2, "at": "q = (2/7, 1/7, −1/7)", "equivalent_wavevectors": 4, "frequency_cm-1": 52, "speed_km_per_s": 3.9, "lifetime_ps": 91, "percent_of_heat": 2.1}, {"branch": 3, "at": "q = (1/5, 1/7, 0)", "equivalent_wavevectors": 4, "frequency_cm-1": 83, "speed_km_per_s": 7.1, "lifetime_ps": 27, "percent_of_heat": 2.1}, {"branch": 2, "at": "q = (3/35, 0, −1/7)", "equivalent_wavevectors": 2, "frequency_cm-1": 30, "speed_km_per_s": 3.8, "lifetime_ps": 150, "percent_of_heat": 2.0}, {"branch": 3, "at": "q = (2/7, 0, −1/7)", "equivalent_wavevectors": 2, "frequency_cm-1": 74, "speed_km_per_s": 7.4, "lifetime_ps": 39, "percent_of_heat": 1.9}], "heat_capacity_weighted_anharmonic_linewidth_percent_of_frequency": 0.82, "cubic_forces_at_classical_thermal_displacements_percent_of_harmonic": 16, "four_phonon_percent_of_heat_carrying_phonons_scattering": 4, "tunnelling_percent_of_conductivity": 1}, "structure": {"cell": {"a": 10.538, "b": 5.945, "c": 5.922, "beta": 124.95}, "sites": [["Mn", "2a", 0, 0, 0], ["Mn", "4i", 0.3784, 0, 0.6323], ["Cr", "2c", 0, 0, 0.5], ["Cr", "4e", 0.25, 0.25, 0], ["O", "4i", 0.2319, 0, 0.7546], ["O", "4i", 0.2518, 0, 0.2224], ["O", "8j", 0.0177, 0.2212, 0.773]], "relaxed_in": "r²SCAN+U (U = 1.7 eV on Mn and 1 eV on Cr)", "starting_structure": "a calculated one from the Materials Project"}, "ground_state": {"method": "r²SCAN+U", "program": "dft", "energy_above_hull_meV_per_atom": 9, "magnetic_order": "antiferromagnetic"}, "notes_on_the_results": {"notes": ["The direction of the lowest principal value lies along a.", "The forces are those of the antiferromagnetic state that was calculated, at 0 K. Its spins or orbitals then have less symmetry than the crystal, so the fit averages the force constants over their domains, and misses the harmonic forces by 3.4%. Heat that the spins carry is left out, and so is their scattering of phonons. That scattering would lower the lattice's part, above all where the spins are disordered. In our test at 300 K, MnF₂, MnO and MnTe, and NiO and Fe₂O₃ with a U, came out at 0.7 to 1.4 times their measured conductivities, but Cr₂O₃ at 3.4 times.", "The conductivity would be 4% higher without four-phonon scattering, and 1% lower in the relaxation-time approximation.", "Our own correction for the longest sound waves, which phono3py's mesh samples poorly, gives 15% of the conductivity.", "By the fitted force constants, the lowest optical mode at Γ is 169 cm⁻¹, with 56% of its kinetic energy on Mn (47% on Mn1), 30% on Cr (16% on Cr1 and 14% on Cr2) and 14% on O; and the lowest mode of the waves that double the cell, at q = (1, 0, 1/2), is 78 cm⁻¹, moving the atoms mostly along b, with 49% of its kinetic energy on Cr (30% on Cr2 and 19% on Cr1), 30% on O (12% on O3) and 21% on Mn (21% on Mn2). A mode can be low because its atoms are heavy, so these shares needn't show which atom is held most loosely.", "A separate calculation of its harmonic spectrum, by frozen waves, found no imaginary mode at its own wavevectors.", "The remaining notes are on the crystal's structure and ground state.", "In rougher runs, whose k-points may differ, another magnetic order lies only 2.1 meV per Mn or Cr atom above the one that is given, and has a gap in r²SCAN+U that is about 0.4 eV narrower.", "In its magnetic order, a distortion shifts atoms by up to 0.01 Å, which is averaged out in the structure that is given."]}, "run_times": {"this_property": ["Drawing of randomly displaced supercells: 3 s on 4 vCPUs (AMD EPYC).", "r²SCAN+U single point, 54 runs (spin-polarised): from 42 s (112 atoms, 4 k-points) to 4.1 min (140 atoms, 12 k-points) on 16 vCPUs (AMD EPYC), summing to 85 min.", "PBEsol+U single point, 2 runs (28 atoms, 36 k-points, spin-polarised): 27 to 30 s each on 4 vCPUs (AMD EPYC).", "PBEsol+U single point (28 atoms, 140 k-points, spin-polarised): 30 s on 16 vCPUs (AMD EPYC).", "PBEsol+U search for the lowest filling of the orbitals (28 atoms, 8 k-points, spin-polarised, light settings): 15 s on 4 vCPUs (AMD EPYC).", "PBEsol+U relaxation (28 atoms, 36 k-points, spin-polarised, 7 steps): 18 s on 16 vCPUs (AMD EPYC).", "PBEsol+U single point with band energies, 3 runs (28 atoms, 140 k-points, spin-polarised): from 26 s (bands at 10 k-points) to 52 s (bands at 97 k-points) on 16 vCPUs (AMD EPYC), summing to 1.9 min.", "PBEsol+U DFPT permittivity and Born charges with their ground state (28 atoms, 72 k-points, further k-points of its own for the field's response, spin-polarised): 1.7 min on 16 vCPUs (AMD EPYC).", "phono3py and FourPhonon, phonon Boltzmann transport with three-phonon scattering and randomly sampled four-phonon processes, after a fit of force constants to given forces (14 atoms, 490 three-phonon q-points): 9.0 min on 16 vCPUs (AMD EPYC).", "Together these used 26 vCPU-hours."]}}